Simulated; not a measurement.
{"formula": "BaAu2Bi2", "space_group": "I4/mmm", "property": "Bader charges", "method": {"name": "r²SCAN+rVV10, with Bader's analysis of the density", "program": "our DFT code", "known_error": "In our tests on over 100 crystals, our DFT code's and VASP's mean charges of an element differed by 0.01 e in the median, and by about 0.3 e at most, in perchlorates, where our DFT code's match a calculation with all the electrons."}, "notes": ["A Bader charge is not an oxidation state: in a salt it's usually smaller, and in an alloy it also counts how the atoms share the space.", "Our own script averages the atoms' charges, and gives any maximum of the density on a bond between two like atoms of a non-metal or metalloid to those atoms.", "Electrons between the atoms, as in an electride, count as an atom's unless the density has a maximum there.", "The values leave out spin–orbit coupling."], "values": {"mean_charges_e": {"Ba": 1.38, "Au": -0.74, "Bi": 0.06}, "mean_basin_volumes_Å3": {"Ba": 27.9, "Au": 27.9, "Bi": 29.4}}, "structure": {"cell": {"a": 4.723, "c": 12.77}, "sites": [["Ba", "2a", 0, 0, 0], ["Au", "4e", 0, 0, 0.3962], ["Bi", "4d", 0, 0.5, 0.25]], "relaxed_in": "r²SCAN+rVV10", "starting_structure": "a calculated one from the Alexandria database"}, "ground_state": {"method": "r²SCAN+rVV10", "program": "our DFT code", "energy_above_hull_meV_per_atom": 34, "magnetic_order": "none"}, "notes_on_the_results": {"notes": ["The remaining notes are on the crystal's structure and ground state.", "The crystal lies 34 meV per atom above another structure of this formula, one built by analogy in space group P2_1/m."]}, "run_times": {"this_property": ["Our DFT code, r²SCAN+rVV10 single point with Bader charges (5 atoms, 800 k-points): 26 s on 4 vCPUs (Intel Xeon)."]}}